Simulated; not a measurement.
{"formula": "Rb2NaCoF6", "space_group": "Immm", "property": "surface energy and band edges", "of": {"face": "(1 1 0)", "terminations": ["NaCoF4, with F at 1.91 Å beneath it as cut", "F, with 2 Rb at 0.18 Å beneath it as cut"]}, "method": {"name": "r²SCAN+U (U = 2.3 eV on Co) on a slab", "program": "dft", "known_error": "Magnets with a gap are untested, and on ten faces of other crystals ionisation energies were on average 0.8 eV too low in r²SCAN and 0.4 eV off in HSE06, and up to 1.7 and 1.1 too low. No slab in those tests had a U."}, "notes": ["The slab was started in the crystal's magnetic order, and no other was tried at the face.", "The band edges are the crystal's own, and leave out the face's states in the gap, which either side may hold.", "The moments are sizes, for each element's outermost atoms, however deep those lie. Each is within a sphere whose radius is about 0.4 of its atom's shortest bond, so a change in that bond at the face changes the value by that alone.", "The cut breaks 22.6 Rb–F (2.95 to 2.99 Å), 2.8 Co–F (1.91 Å) and 2.8 Na–F (2.28 Å) bonds per nm², for the two new faces together.", "The slab's two sides differ, so its energy and stress are their means, and any pair of numbers is in the order of the terminations.", "The slab is bare and stoichiometric. A learned potential (PET-OMat) chose its cut and starting positions, from which r²SCAN+U relaxed it, with its middle held. A reconstruction may have been missed.", "The remaining notes are on the crystal's structure and ground state.", "In our tests on five chlorides and bromides, the gap in r²SCAN with a U was up to 1.5 eV too narrow. We have tested no fluoride, whose gap may be several eV too narrow.", "r²SCAN+U can choose the wrong magnetic order, or give one to a crystal that really has none.", "With a U, an order of the d orbitals can distort a crystal far more than it really does."], "caution": "Some of these results are doubtful; see the notes after them.", "values": {"mean_surface_energy_J_per_m2": 0.48, "ionisation_energy_eV": [7.66, 6.51], "electron_affinity_eV": [5.18, 4.02], "filled_surface_states_above_valence_top_eV": 0.54, "mean_tensile_surface_stress_averaged_over_directions_N_per_m": 0.6, "outer_atoms_move_out_from_slab_middle_A": [{"F": {"least": -0.07, "greatest": 0.17}, "Na": 0.1, "Co": -0.13}, {"F": 0.0}], "moment_within_spheres_of_topmost_atoms_μB": [{"Co": 3.05}, {"Co": 3.15}], "their_moment_within_spheres_in_the_crystal_μB": [{"Co": 3.16}, {"Co": 3.16}]}, "structure": {"cell": {"a": 5.897, "b": 5.955, "c": 8.448}, "sites": [["Rb", "4i", 0, 0, 0.2508], ["Na", "2b", 0, 0.5, 0.5], ["Co", "2d", 0.5, 0, 0.5], ["F", "4j", 0.5, 0, 0.269], ["F", "8n", 0.2262, 0.2697, 0]], "relaxed_in": "r²SCAN+U (U = 2.3 eV on Co)", "starting_structure": "a calculated one from the Materials Project", "slab": {"atoms": 100, "thickness_A": 21.0, "surface_cell": {"a": 8.38, "b": 8.45, "gamma": 90.0}}}, "ground_state": {"method": "r²SCAN+U", "program": "dft", "energy_above_hull_meV_per_atom": 0, "magnetic_order": "antiferromagnetic"}, "notes_on_the_results": {"notes": ["A calculation of the band edges in HSE06 failed.", "In the slab's middle, the orbitals that have a U started from the crystal's own filling. Near its faces they went on from a thinner slab's, which had started from that too. The free atoms were slightly shaken. Some or all of the outer Co ions ended in another filling than the crystal's. The outer ions' other fillings weren't searched, and one may lie lower.", "Another cut of this face gives 0.49 J/m².", "The remaining notes are on the crystal's structure and ground state.", "The crystal's structure is within 0.1 Å of space group Fm-3m.", "The crystal's relaxation began in space group Fm-3m with 10 atoms in the primitive cell, and didn't keep that symmetry."]}, "run_times": {"this_property": ["The learned potential PET-OMat, first guess at the structure, which DFT may not use (20 atoms): 12 s on 4 vCPUs (AMD EPYC).", "The learned potential PET-OMat, screening and relaxations of candidate slabs, 4 runs: from 84 s (at most 96 atoms, 1 face) to 13 min (at most 200 atoms, 5 faces) on 16 vCPUs (AMD EPYC), summing to 18 min.", "r²SCAN+U single point, 16 runs (spin-polarised, cell with vacuum): from 28 s (40 atoms, 9 k-points) to 5.2 min (100 atoms, 9 k-points) on 16 vCPUs (AMD EPYC), summing to 23 min.", "r²SCAN+U single point, 3 runs (20 atoms, spin-polarised): from 21 s (54 k-points) to 23 s (48 k-points) on 4 vCPUs (AMD EPYC), summing to 67 s.", "r²SCAN+U relaxation in a fixed cell, 13 runs (spin-polarised): from 40 s (20 atoms, 40 k-points, 6 steps) to 4.8 min (60 atoms, 6 k-points, cell with vacuum, 7 steps) on 16 vCPUs (AMD EPYC), summing to 31 min.", "r²SCAN+U single point with band energies, 5 runs (spin-polarised, cell with vacuum): from 3.2 min (60 atoms, 16 k-points, bands at 38 k-points) to 6.2 min (100 atoms, 9 k-points, bands at 20 k-points) on 16 vCPUs (AMD EPYC), summing to 23 min.", "r²SCAN+U single point with band energies (20 atoms, 24 k-points, bands at 1 k-point, spin-polarised): 17 s on 4 vCPUs (AMD EPYC).", "HSE06 single point with band energies (20 atoms, 24 k-points, bands at 1 k-point, spin-polarised): 23 s on 16 vCPUs (AMD EPYC).", "HSE06 single point, with its SCF unconverged, 3 runs (60 atoms, spin-polarised, cell with vacuum): from 14 min (4 k-points) to 29 min (6 k-points) on 16 vCPUs (AMD EPYC), summing to 57 min.", "HSE06 single point, unfinished, 2 runs (60 atoms, 4 k-points, spin-polarised, cell with vacuum): 5.0 to 20 h each on 16 vCPUs (AMD EPYC).", "HSE06 single point (40 atoms, 9 k-points, spin-polarised, cell with vacuum): 2.2 h on 16 vCPUs (AMD EPYC).", "Together these used 475 vCPU-hours.", "These runs were for 5 cuts of its faces together."]}}